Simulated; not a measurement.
{"formula": "V2RuIr", "space_group": "Immm", "property": "relaxed structure and formation energy", "method": {"name": "r²SCAN", "program": "dft", "known_error": "On magnetic metals in our tests, it missed measured formation enthalpies by 0.08 eV per atom and volumes by 2% on average. Its competing phases and elements may have used any of our builds. Put on one zero, their energies agreed within 0.13 meV per atom in nine of ten, but about one magnetic run in fifty ended in another state."}, "notes": ["A learned potential took the relaxation's first steps, and DFT finished it. No distortion of lower symmetry was looked for, except any that an order of spins or orbitals brings, so the crystal may be unstable against one.", "The values with spin–orbit coupling rest on a further run, with no atom moved and the spins started along c. All the others leave it out.", "The hull is built from a list of measured and predicted phases of these elements, in the same method. Most of those were relaxed by a learned potential and then loosely by DFT, which in a few left the potential's cell as it was.", "In our tests the cohesive energies of 22 transition metals missed by 0.4 eV per atom on average, and a compound carries its elements' errors in proportion.", "The states at the Fermi level are averaged over about 0.1 eV.", "The formation energy is relative to bcc V, hcp Ru and fcc Ir.", "r²SCAN can give a metal moments that are too large, or that the real one lacks, and can choose the wrong order."], "structure": {"cell": {"a": 5.679, "b": 5.789, "c": 6.603}, "sites": [["V", "8n", 0.2479, 0.2851, 0], ["Ru", "4i", 0, 0, 0.2215], ["Ir", "4j", 0.5, 0, 0.2173]], "relaxed_in": "r²SCAN", "before_relaxation": {"source": "a calculated one from the Alexandria database", "space_group": "Immm", "cell": {"a": 5.702, "b": 5.823, "c": 6.659}, "sites": [["V", "8n", 0.2475, 0.286, 0], ["Ru", "4i", 0, 0, 0.222], ["Ir", "4j", 0.5, 0, 0.2175]]}}, "values": {"formation_energy_eV_per_atom": -0.472, "energy_above_hull_meV_per_atom": 0, "cohesive_energy_eV_per_atom": 6.16, "band_gap_eV": 0.0, "states_at_fermi_level_per_eV_per_atom": 0.46, "unenhanced_sommerfeld_coefficient_mJ_per_K2_per_mol_of_atoms": 1.09, "density_g_per_cm3": 12.09, "volume_Å3_per_atom": 13.57, "magnetic_order": "antiferromagnetic", "kind_of_order_is_decided_in_this_method": true, "net_moment_μB_per_formula_unit": 0.0, "formation_energy_with_spin_orbit_eV_per_atom": -0.473, "band_gap_with_spin_orbit_eV": 0.0, "states_at_fermi_level_with_spin_orbit_per_eV_per_atom": 0.47, "dimensions_of_bonding": 3, "is_polar": false, "nearest_neighbours_Å": {"V–V": 2.49, "V–Ir": 2.61, "V–Ru": 2.62}, "neighbours": {"V": "6 V (1 at 2.49, 2 at 2.82 to 2.86 and 3 at 3.30 to 3.33 Å), 4 Ir (2 at 2.61 and 2 at 2.65 Å) and 4 Ru (2 at 2.62 and 2 at 2.64 Å)", "Ru": "8 V (4 at 2.62 and 4 at 2.64 Å), 4 Ir (2 at 2.84 and 2 at 2.92 Å) and 1 Ru at 2.93 Å", "Ir": "8 V (4 at 2.61 and 4 at 2.65 Å), 4 Ru (2 at 2.84 and 2 at 2.92 Å) and 1 Ir at 2.87 Å"}, "lowest_mixture_of_other_formulas": [{"formula": "VIr", "space_group": "Cmmm", "share_of_atoms": 0.4, "formation_energy_eV_per_atom": -0.605, "structure_is_from": "the Materials Project"}, {"formula": "V3Ru5", "space_group": "Pbam", "share_of_atoms": 0.4, "formation_energy_eV_per_atom": -0.29, "structure_is_by_analogy": true}, {"formula": "V3Ir", "space_group": "Pm-3n", "share_of_atoms": 0.2, "formation_energy_eV_per_atom": -0.563, "structure_is_from": "the Materials Project"}], "energy_above_that_mixture_meV_per_atom": -2}, "notes_on_the_results": {"notes": ["Another structure of this formula, one from OQMD in space group Amm2, lies 20 meV per atom above the crystal."]}, "run_times": {"relaxation_and_ground_state": ["The learned potential PET-OMat, first guess at the structure, which DFT may not use (8 atoms): 8 s on 4 vCPUs (Intel Xeon).", "r²SCAN single point, 5 runs (8 atoms): from 8 s (96 k-points, spin-polarised) to 33 s (432 k-points, spin-polarised, light settings) on 4 vCPUs (Intel Xeon), summing to 1.8 min.", "r²SCAN single point, 9 runs (spin-polarised): from 7 s (16 atoms, 216 k-points, light settings) to 42 s (16 atoms, 432 k-points) on 16 vCPUs, summing to 3.0 min.", "r²SCAN relaxation, 2 runs (spin-polarised, 6 steps): 11 s (16 atoms, 200 k-points) and 22 s (8 atoms, 7×7×7 k-mesh) on 16 vCPUs.", "r²SCAN single point (8 atoms, 432 k-points, spin-polarised, light settings): 3.2 min on 4 vCPUs (Intel Xeon).", "r²SCAN single point, 7 runs (spin-polarised, light settings): from 25 s (16 atoms, 256 k-points) to 2.8 min (16 atoms, 216 k-points) on 16 vCPUs, summing to 9.4 min.", "r²SCAN relaxation, 2 runs (16 atoms, 200 k-points, spin-polarised, 9 steps): 3.8 to 4.0 min each on 16 vCPUs (AMD EPYC).", "r²SCAN single point with band energies (16 atoms, 432 k-points, bands at 184 k-points, spin-polarised): 28 s on 16 vCPUs (AMD EPYC).", "r²SCAN single point with density of states (16 atoms, 5×5×5 k-mesh, 10×10×10 k-mesh for the density of states, spin-polarised): 38 s on 16 vCPUs (Intel Xeon).", "r²SCAN+SOC single point with density of states (16 atoms, 5×5×5 k-mesh, 10×10×10 k-mesh for the density of states): 74 s on 16 vCPUs (AMD EPYC).", "Together these used 6.5 vCPU-hours."]}}